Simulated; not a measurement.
{"series": "Films of RhZn (space group Pm-3m) with diffuse faces", "what_changes": "the face and the current's direction", "about": "These values are gathered from the members' own records, and the series may have further members that aren't given here. A pair of members is compared in the methods that have both. The methods disagree on it if two put it in opposite orders, each by more than any stated margin, and it's otherwise too close to tell if one is within that margin. Signs are counted likewise. A percentage is null where the mean size is within the margin. Agreement between methods doesn't show that they're right.", "quantities": [{"quantity": "the resistivity at 10 nm and 295 K, in µΩ cm", "methods_and_checks": ["Plane-wave PAW DFT, on perfect crystals, each at its functional's own 0 K lattice. Each film or square line is a flawless single crystal at 295 K, with the bulk's bands, and with walls that are assumed to scatter every electron diffusely. Grain boundaries, liners, surface states and confinement are left out, so the narrowest widths only show that model's limit. It's solved in the relaxation-time approximation, in which each state takes the transport time of the nearest patch of the Fermi surface in the bulk's full Boltzmann solution for scattering by phonons. A mean is over 192 evenly spread orientations, as for long grains in series. This model passed its lab check on elemental metals' films. With diffuse faces the main method differed from 16 measured rises in resistivity of thin single-crystal films, of 6 elemental metals and nearly all from one laboratory, by 39% on average (12 too low), where our limit for passing is 50%, and gave about half of the one magnet's. It differed from 12 less certain values by a factor of 1.5 on average. An earlier study of this model missed a stricter limit on more films. Lines are unchecked. No compound has a firm check. The indices count a conventional cell whose a, b and c are 2.99, 2.99 and 2.99 Å."], "members": [{"member": "(001), with the current along [100]", "r²SCAN": 9.01, "PBEsol": 9.54, "RPBE": 10.5, "r²SCAN with spin–orbit coupling": 9.65}, {"member": "(001), with the current at right angles to [100]", "r²SCAN": 9.01, "PBEsol": 9.54, "RPBE": 10.5, "r²SCAN with spin–orbit coupling": 9.65}, {"member": "(110), with the current along [001]", "r²SCAN": 8.15, "PBEsol": 8.67, "RPBE": 9.54, "r²SCAN with spin–orbit coupling": 8.74}, {"member": "(110), with the current at right angles to [001]", "r²SCAN": 7.13, "PBEsol": 7.7, "RPBE": 8.36, "r²SCAN with spin–orbit coupling": 7.71}, {"member": "(111), with the current along [10-1]", "r²SCAN": 7.71, "PBEsol": 8.34, "RPBE": 9.03, "r²SCAN with spin–orbit coupling": 8.36}, {"member": "(111), with the current at right angles to [10-1]", "r²SCAN": 7.71, "PBEsol": 8.34, "RPBE": 9.03, "r²SCAN with spin–orbit coupling": 8.36}], "agreement": {"margin": 0.08, "all methods": {"on_each_member's_sign": {"agree": 6, "disagree": 0}, "on_each_pair's_order": {"agree": 13, "disagree": 0, "too_close_to_tell": 2}}, "PBEsol against r²SCAN": {"on_each_member's_sign": {"agree": 6, "disagree": 0}, "on_each_pair's_order": {"agree": 13, "disagree": 0, "too_close_to_tell": 2}, "mean_difference": 0.568, "mean_absolute_difference_as_percent_of_the_mean_size": 7.0, "mean_absolute_difference_in_changes_between_members_as_percent_of_their_mean_size": 6.5}, "RPBE against r²SCAN": {"on_each_member's_sign": {"agree": 6, "disagree": 0}, "on_each_pair's_order": {"agree": 13, "disagree": 0, "too_close_to_tell": 2}, "mean_difference": 1.37, "mean_absolute_difference_as_percent_of_the_mean_size": 16.9, "mean_absolute_difference_in_changes_between_members_as_percent_of_their_mean_size": 13.7}, "r²SCAN with spin–orbit coupling against r²SCAN": {"on_each_member's_sign": {"agree": 6, "disagree": 0}, "on_each_pair's_order": {"agree": 13, "disagree": 0, "too_close_to_tell": 2}, "mean_difference": 0.625, "mean_absolute_difference_as_percent_of_the_mean_size": 7.7, "mean_absolute_difference_in_changes_between_members_as_percent_of_their_mean_size": 3.9}}}]}